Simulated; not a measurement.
{"formula": "Ca2SnIrO6", "space_group": "P2_1/c", "property": "Mössbauer parameters", "of": {"nucleus": "193Ir"}, "method": {"name": "r²SCAN", "program": "dft", "known_error": "These runs use the DFT code's usual PAW data, as the ground state did."}, "notes": ["The hyperfine field rests on the calculated magnetic order, leaves out its orbital and dipolar parts, which can be as large, and isn't given as a value. It has hardly been tested at this nucleus, and may be several times off.", "Spin–orbit coupling is left out, which can move the gradients at and beside Sn and Ir. In our tests it moved some heavy elements' by next to nothing, and Bi's in Bi₂Se₃ by over half.", "The gradients are those of the magnetic state, whose order, uneven filling of the orbitals or slight distortion can give a site a gradient or an asymmetry that the structure's symmetry forbids.", "The gradient at Ir depends on how its open d shell is filled, which spin–orbit coupling, left out here, can change. In our tests on four salts of Fe with nearly degenerate d orbitals, the splittings were mostly 1.6 to 3 times too large.", "The remaining notes are on the crystal's structure and ground state.", "The magnetic orders were compared without spin–orbit coupling, which is strong on Ir, and can change which is lowest.", "r²SCAN can choose the wrong magnetic order, or give one to a crystal that really has none."], "caution": "The crystal's structure or ground state is in some doubt; see the notes after the results.", "values": {"sites": {"Ir": {"isomer_shift_mm_per_s": -1.31, "quadrupole_splitting_mm_per_s": -4.73, "Vzz_1e21_V_per_m2": -28.9, "asymmetry": 0.61, "Vzz_axis": "at 74° to its shortest bond (to O)", "contact_hyperfine_field_T": null}}}, "structure": {"cell": {"a": 5.426, "b": 5.683, "c": 9.392, "beta": 124.32}, "sites": [["Ca", "4e", 0.2683, 0.058, 0.7505], ["Sn", "2a", 0, 0, 0], ["Ir", "2d", 0.5, 0, 0.5], ["O", "4e", 0.151, 0.0404, 0.2556], ["O", "4e", 0.2527, 0.6973, 0.0524], ["O", "4e", 0.3595, 0.1982, 0.0538]], "relaxed_in": "r²SCAN", "starting_structure": "a calculated one from the Alexandria database"}, "ground_state": {"method": "r²SCAN", "program": "dft", "energy_above_hull_meV_per_atom": 57, "magnetic_order": "antiferromagnetic"}, "notes_on_the_results": {"notes": ["The parameters are for atoms at rest. Velocities are for the γ ray of 73 keV. The splitting has the sign of eQVzz, for the ground level's tabulated quadrupole moment Q of +751 mb (Stone, IAEA, INDC(NDS)-0833, 2021).", "At Ir the calculation gives a contact hyperfine field of size 34.3 T.", "By Löwdin's projections in the DFT code, Ir's d orbitals hold 7.00 electrons, and dxy + dx²−y² − (dxz + dyz)/2 − dz² is −0.49, with z along the axis of Vzz. These counts move charge from anions to cations, so they compare only between sites with like neighbours, and to about 0.03 electron. A positive imbalance makes Vzz more positive, but uneven p orbitals, which aren't counted, often outweigh it.", "The isomer shift is against Ir metal, from the density at the nucleus by a straight line that is fitted to the measured shifts of 7 sites. So few sites make the known error itself unsure, and five of them are complex ions, which we calculated in salts of our own choice.", "The remaining notes are on the crystal's structure and ground state.", "Without a U, the gap in r²SCAN of a compound with moments on an open d shell can be several times too narrow.", "We don't give the band gap with spin–orbit coupling, which is in doubt."]}, "run_times": {"this_property": ["r²SCAN single point with electric field gradients (40 atoms, 80 k-points, spin-polarised): 40 s on 16 vCPUs (Intel Xeon).", "r²SCAN single point (40 atoms, 80 k-points, spin-polarised): 52 s on 16 vCPUs (AMD EPYC).", "Together these used 25 vCPU-minutes."]}}